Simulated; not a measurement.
{"kind": "a ferroelectric domain wall in a random alloy", "material": "Al₀.₂₅₀Ga₀.₇₅₀N", "phase": "wurtzite (P6₃mc), whose non-polar parent has flat hexagonal layers. That phase is assumed, and needn't be the stable one, nor switch in practice", "condition": "on its own relaxed lattice", "wall": "180° wall on (21-30), an IDB* with a kink every 2½ cells, whose step moves those kinks", "method": "Plane-wave PAW DFT at 0 K, with no applied field and no zero-point energy, in the DFT code, whose builds are named with the runs below. The main method is r²SCAN+rVV10, on whose forces the structures were relaxed. The periodic cell has 216 sites and two walls, and is 28 Å long. It holds one random arrangement (number 2), with the guests spread evenly over the planes, and its lattice is the single domain's, relaxed in the host's shape. The wall's energy is the mean of four walls, from two cells in which the domains have changed places, so that the alloy's local preference for either domain cancels. One wall was then put at four places, 1.0 Å apart, which climbing elastic bands join. The learned potential PET-MAD proposed starts and steps. It relaxed 6 shaken copies of each single domain, 11 of each place of the wall and several starting paths for each band, and DFT tried the lowest. A copy of a single domain in which a row had reversed wasn't counted, though in a rich alloy one can be lower. The values in r²SCAN, PBEsol, LDA and HSE06 are single points on the main method's structures, stretched as each one's lattice of the pure host is, which tend to agree better than separate relaxations would. In a rich alloy the pure host's stretch leaves the other methods under stress. The DFT code's energies are on a shifted 2×2×1 k-mesh, at a cutoff of 540 eV (510 in HSE06). Its search for lower electronic states was on for each of those points, which were closed shells, without spin. Each step reverses only two columns, so its barrier goes by the few cations in those, and no mean is given.", "numerical_checks": "One arrangement in a small cell is only a sample. Along one series of AlScN the wall's energy strayed from a smooth trend by up to about 20%. Barriers hold only for the cell that is named, since in AlN eight lone defects' effects on one changed by 100% of their mean size, on average, in a cell of twice the area.", "series": ["The 180° wall on (21-30), an IDB* with a kink every 2½ cells, whose step moves those kinks, in AlN alloyed with Ga, in arrangement 2, changing the share of its Al that is replaced", "The 180° wall on (21-30), an IDB* with a kink every 2½ cells, whose step moves those kinks, in AlN with about 75% of its Al replaced, in arrangement 2, changing the guests"], "lab_check": "No measured barrier or binding energy was found, nor any directly measured wall energy, so those are unchecked. The main method met five of six marks on walls' structure and gap, which were set beforehand. At GaN's (10-10) wall one domain's Ga layers lie 7.5 pm along c from the other's N layers, against a measured 8 ± 1 (7% less), and the wall expands by 4.7 pm, against 0 ± 4, which is the miss (1.7% of the planes' spacing; Labat et al., doi:10.1021/acsnano.5b03857). That plane is lower than (11-20), as is seen. The gap there is unchanged within 0.4%, where luminescence suggests a fall of 0.55% (arXiv:1607.04036). That met its mark only barely, so small changes of a gap shouldn't be trusted. In GaN with 31% Sc, the steps between facing columns are 2% larger for the metals, and 15% smaller for N, than those imaged in a film that its authors modelled at that share (arXiv:2312.08645).", "wall_energy_mJ_per_m2": {"r²SCAN+rVV10": 371, "r²SCAN": 353, "PBEsol": 349, "LDA": 374, "HSE06": 347}, "agreement": "The methods agree on the sign of the wall's energy, and span 7% of the largest value.", "frame": "The wall lies in the xy plane, with the domain A above it and B below, and a step moves it upwards, so that B grows. From the non-polar parent, A's cations are shifted against its anions towards +x, and B's towards −x, and at a 90° wall both towards +z as well. A row is a line of atoms along x.", "steps": [{"band": 1, "cations_in_the_rows_that_reverse": {"Ga": 3, "Al": 1}, "barrier_upwards_and_downwards_eV": {"r²SCAN+rVV10": [1.171, 1.171], "r²SCAN": [1.171, 1.173], "PBEsol": [1.092, 1.093], "LDA": [1.13, 1.134], "HSE06": [1.164, 1.172]}}, {"band": 2, "cations_in_the_rows_that_reverse": {"Ga": 3, "Al": 1}, "barrier_upwards_and_downwards_eV": {"r²SCAN+rVV10": [1.128, 1.131], "r²SCAN": [1.131, 1.133], "PBEsol": [1.05, 1.052], "LDA": [1.095, 1.092], "HSE06": [1.136, 1.137]}}, {"band": 3, "cations_in_the_rows_that_reverse": {"Al": 1, "Ga": 3}, "barrier_upwards_and_downwards_eV": {"r²SCAN+rVV10": [1.217, 1.222], "r²SCAN": [1.219, 1.224], "PBEsol": [1.135, 1.138], "LDA": [1.173, 1.18], "HSE06": [1.213, 1.221]}}], "in_r²SCAN+rVV10": {"lattice_Å": {"a": 3.157, "c": 5.13}, "shift_between_the_domains_as_a_share_of_the_pure_host's": 1.068, "wall's_area_in_the_cell_Å2": 85.7, "pure_host's_wall_energy_mJ_per_m2": 292, "bonds_and_charges": {"about": "An ion's neighbours are the counter-ions within 1.27 times the mean of its three shortest bonds.", "in_a_single_domain": {"Ga": {"ions_by_number_of_neighbours": {"4": 81}, "shortest_mean_longest_bond_Å": [1.932, 1.943, 1.97], "least_and_most_Bader_charge": [1.66, 1.67]}, "N": {"least_and_most_Bader_charge": [-2.28, -1.67]}, "Al": {"ions_by_number_of_neighbours": {"4": 27}, "shortest_mean_longest_bond_Å": [1.882, 1.892, 1.909], "least_and_most_Bader_charge": [2.5, 2.5]}}, "within_2.9_Å_of_the_walls": {"Ga": {"ions_by_number_of_neighbours": {"4": 36}, "shortest_mean_longest_bond_Å": [1.899, 1.937, 1.993], "least_and_most_Bader_charge": [1.66, 1.69]}, "N": {"least_and_most_Bader_charge": [-2.29, -1.67]}, "Al": {"ions_by_number_of_neighbours": {"4": 12}, "shortest_mean_longest_bond_Å": [1.854, 1.885, 1.911], "least_and_most_Bader_charge": [2.5, 2.5]}}}}, "gap_on_the_k-mesh,_which_misses_Γ,_in_a_single_domain_and_with_the_walls_eV": {"r²SCAN+rVV10": [3.83, 3.85], "HSE06": [4.7, 4.72]}, "structure_in_r²SCAN+rVV10": {"about": "The atoms within 2.9 Å of the plane where the domains were joined, in Å.", "cell": [[10.26, 0.0, 0.0], [0.0, 8.353, 0.0], [0.026, 2.985, 28.002]], "atoms": ["Ga -0.483 2.398 -2.782", "N 2.769 2.393 -2.796", "Ga 4.713 2.394 -2.773", "N 7.821 2.388 -2.780", "Ga 2.108 4.175 -2.439", "N 0.166 4.201 -2.458", "Al 7.248 4.162 -2.424", "N 5.355 4.190 -2.396", "Ga -0.460 7.759 -1.732", "N 2.750 7.758 -1.759", "Ga 4.688 7.758 -1.733", "N 7.864 7.797 -1.734", "Ga 2.136 1.189 -1.449", "N 0.161 1.197 -1.434", "Al 7.263 1.193 -1.432", "N 5.354 1.174 -1.432", "Ga -0.433 4.805 -0.729", "N 2.786 4.800 -0.756", "Al 4.697 4.800 -0.744", "N 7.846 4.735 -0.743", "Ga 2.141 6.551 -0.390", "N 0.157 6.575 -0.342", "Ga 7.264 6.526 -0.411", "N 5.283 6.522 -0.388", "Ga 0.242 1.803 0.413", "N 2.219 1.792 0.388", "Ga 5.411 1.813 0.397", "N 7.403 1.815 0.349", "Ga 2.826 3.557 0.735", "N -0.375 3.573 0.781", "Al 7.977 3.545 0.717", "N 4.804 3.592 0.694", "Al 0.278 7.163 1.445", "N 2.189 7.174 1.452", "Ga 5.385 7.167 1.441", "N 7.358 7.157 1.416", "Ga 2.855 0.593 1.746", "N -0.344 0.545 1.754", "Ga 7.977 0.589 1.727", "N 4.800 0.617 1.783", "Al 0.275 4.184 2.427", "N 2.164 4.177 2.433", "Ga 5.430 4.172 2.416", "N 7.368 4.163 2.382", "Ga 2.833 5.960 2.796", "N -0.307 5.951 2.753", "Ga 8.001 5.958 2.766", "N 4.773 5.950 2.793"]}, "run_times": ["r²SCAN+rVV10 relaxation of the unit cell, with starts or steps proposed by the learned potential PET-MAD, and its Berry phases (4 atoms): 26 s on 8 vCPUs (AMD EPYC).", "r²SCAN+rVV10 relaxations and elastic bands of a clean wall in the DFT code, with starts or steps proposed by the learned potential PET-MAD (108 atoms): 710 s on 8 vCPUs (AMD EPYC).", "r²SCAN+rVV10 single points, with a search for lower electronic states (108 atoms): 142 s on 8 vCPUs (AMD EPYC).", "r²SCAN+rVV10 relaxations of the alloy's two single domains, in the DFT code, with starts or steps proposed by the learned potential PET-MAD (216 atoms): 445 s on 16 vCPUs (AMD EPYC).", "r²SCAN+rVV10 relaxations of the alloy with the wall at one place, in the DFT code, with starts or steps proposed by the learned potential PET-MAD, 5 runs (216 atoms): 384 to 583 s each on 16 vCPUs (AMD EPYC).", "r²SCAN+rVV10 elastic bands of one step of the wall, in the DFT code, with starts or steps proposed by the learned potential PET-MAD, 3 runs (216 atoms): 1,162 to 2,573 s each on 16 vCPUs (AMD EPYC, Intel Xeon).", "r²SCAN+rVV10 single points, with a search for lower electronic states (216 atoms): 867 s on 16 vCPUs (AMD EPYC).", "r²SCAN relaxation of the unit cell, with starts or steps proposed by the learned potential PET-MAD, and its Berry phases (4 atoms): 22 s on 8 vCPUs (AMD EPYC).", "r²SCAN single points, with a search for lower electronic states (216 atoms): 660 s on 16 vCPUs (AMD EPYC).", "PBEsol relaxation of the unit cell, with starts or steps proposed by the learned potential PET-MAD, and its Berry phases (4 atoms): 20 s on 8 vCPUs (AMD EPYC).", "PBEsol single points, with a search for lower electronic states (216 atoms): 523 s on 16 vCPUs (AMD EPYC).", "LDA relaxation of the unit cell, with starts or steps proposed by the learned potential PET-MAD, and its Berry phases (4 atoms): 17 s on 8 vCPUs (AMD EPYC).", "LDA single points, with a search for lower electronic states (216 atoms): 453 s on 16 vCPUs (AMD EPYC).", "HSE06 relaxation of the unit cell, with starts or steps proposed by the learned potential PET-MAD (4 atoms): 19 s on 8 vCPUs (AMD EPYC).", "HSE06 single points, with a search for lower electronic states (216 atoms): 187 s on one H200."]}